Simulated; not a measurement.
{"subject": "Diffusion of Zn along the Σ5 (310)[001] symmetric tilt boundary of Ir (fcc)", "series": ["Solutes and the host's own atoms diffusing along the Σ5 (310)[001] symmetric tilt boundary of Ir (fcc), in which the moving element changes", "Diffusion of Zn along grain boundaries of Ir (fcc), in which the boundary changes", "Diffusion of Zn along the Σ5 (310)[001] symmetric tilt boundary of metals, in which the host changes"], "method": "Plane-wave PAW r²SCAN, at a cutoff of 570 eV, with no spin–orbit coupling, zero-point energy, tunnelling or entropy. The periodic cell has 176 sites and one defect, 9.8 Å from its images. Its size is fixed, as are the atoms at its second boundary, 13.8 Å away. The perfect crystal's cell has 108 sites, and meshes that are about as dense. A learned potential proposed the defect's forms and the hops between them, some of several atoms at once, within about 4.5 Å of the boundary. An optimiser of ours then relaxed on r²SCAN's forces the forms that might be lowest, and the forms and saddles of the lowest routes, aiming at 0.03 eV/Å, on 4 k-points and with a Gaussian smearing of 0.25 eV. Those runs had no spin. It passed by those of the host's hops that the potential, corrected by the case's DFT results, put about 0.3 eV or more under their route's top. Hops in which atoms pass from site to site in a ring round the cell were left out. Each relaxed hop was traced from end to end, in steps that move no atom by more than about 1 Å, so a short one may have no points but its ends and its top. No frequencies were calculated. Each energy is a single point on 23 k-points, with a search for lower electronic states, extrapolated from a smearing of 0.15 eV. There the program solves a few k-points and interpolates to the rest, and the search's trials take a coarser mesh. The other methods are such single points on r²SCAN's deciding structures, on 23 k-points, scaled to their own volume of Ir: PBEsol (330 eV, lengths × 0.9959) and RPBE (330 eV, lengths × 1.011). Lengths, charges and moments are r²SCAN's. A route is a chain of hops that carries Zn on without end, at least partly along the named direction, and its migration barrier is its highest point over that defect's lowest form. A guest and its vacancy or extra atom travel together, within about half the cell's width, so routes on which they part are left out. Each activation energy counts from the lowest state in its own cell, so where the boundary binds the mover it can have a higher one than the crystal and still carry more. An activation energy adds the cost of forming that defect from the lowest state of Zn in the same cell, with the host's atoms taken from or given to the perfect crystal.", "known_errors": "In random cases without a gap, a second search, twice as hard and on another potential, changed the easiest direction's value by 0.03 eV on average (2% of the mean value), and by over 0.1 eV in 4 of 32, and the other direction's by 0.02 eV on average (1% of the mean value), and by over 0.1 eV in 3 of 32. In tests, mostly of metals' grain boundaries, a new search in a cell of about twice the area changed the easiest direction's value by 0.15 eV on average (8% of the mean value), and by over 0.1 eV in 7 of 12, and the other direction's by 0.13 eV on average (6% of the mean value), and by over 0.1 eV in 3 of 11. One ordered boundary or interface at 0 K isn't a real one, which is more disordered and has many routes.", "lab_check": "This sort missed its lab check, of activation energies in metals. Differences between guests in one metal were off by 0.41 eV, or 148% of their measured size. Differences between metals' self-diffusion were off by 0.50 eV, or 54% of their measured size. Most guests' measurements are of the triple product, which includes segregation, and were compared with the route's top over the guest in the perfect crystal. The median of three of our higher-energy boundaries stood for a polycrystal. Each was taken in its easiest direction, though a real polycrystal needs the harder ones too.", "clean_boundary": {"method": "r²SCAN", "crystal": "fcc", "sigma": 5, "disorientation_deg": 36.87, "energy_J_m2": 1.66, "excess_volume_A": 0.41, "work_of_separation_J_m2": 5.01, "roomiest_hole_radius_A": 2.13, "roomiest_hole_radius_in_the_bulk_A": 1.92, "repeat_in_coincidence_cells": 1, "found_by": "A search of 1,660 trials on interatomic potentials, ranked by the learned PET-MAD, varied the grains' slide, the boundary's number of atoms and its repeat, at the crystal's composition. r²SCAN relaxed the lowest candidates, and this is the lowest of those that ended soundly, or the simplest that ties with it."}, "in_the_perfect_crystal": [{"defect": "Zn on a site", "searched": {"PET-MAD": {"starts": 5, "forms": 1}, "r²SCAN": {"forms": 1}}, "forms": [{"form": "A", "Zn": {"neighbours_A": {"Ir": [2.72, 2.72, 2.72, 2.72, 2.72, 2.72, 2.72, 2.72, 2.72, 2.72, 2.72, 2.72]}, "next_atom_beyond_those_A": 3.83, "Voronoi_volume_A3": 14.3, "from_the_nearest_Ir_site_A": 0.0, "Bader_charge_e": 0.7}, "over_the_lowest_form_eV": {"r²SCAN": 0.0}}], "lowest_form_over_the_lowest_state_of_Zn_here_eV": {"r²SCAN": 0.0, "PBEsol": 0.0, "RPBE": 0.0}}, {"defect": "Zn in place of Ir, with one Ir vacancy", "searched": {"PET-MAD": {"starts": 20, "forms": 5, "paths": 12}, "r²SCAN": {"forms": 4, "paths": 2, "further_tops_looked_at": 1}}, "forms": [{"form": "A", "Zn": {"neighbours_A": {"Ir": [2.71, 2.71, 2.71, 2.71, 2.72, 2.72, 2.73, 2.74, 2.74, 2.74, 2.75, 2.78]}, "next_atom_beyond_those_A": 3.8, "Voronoi_volume_A3": 14.4, "from_the_nearest_Ir_site_A": 0.03, "Bader_charge_e": 0.71}, "emptiest_Ir_site_before_it_was_emptied": {"neighbours_A": {"Ir": [2.72, 2.72, 2.72, 2.72, 2.72, 2.72, 2.72, 2.72, 2.72, 2.72, 2.72, 2.72]}, "next_atom_beyond_those_A": 3.84, "Voronoi_volume_A3": 14.2}, "nearest_atom_to_that_site_now_A": 2.65, "Zn_to_that_A": 5.4, "over_the_lowest_form_eV": {"r²SCAN": 0.0}}, {"form": "B", "Zn": {"neighbours_A": {"Ir": [2.66, 2.66, 2.66, 2.66, 2.71, 2.71, 2.79, 2.79, 2.79, 2.79, 2.85]}, "next_atom_beyond_those_A": 3.7, "Voronoi_volume_A3": 15.7, "from_the_nearest_Ir_site_A": 0.14, "Bader_charge_e": 0.67}, "emptiest_Ir_site_before_it_was_emptied": {"neighbours_A": {"Ir": [2.72, 2.72, 2.72, 2.72, 2.72, 2.72, 2.72, 2.72, 2.72, 2.72, 2.72, 2.72]}, "next_atom_beyond_those_A": 3.84, "Voronoi_volume_A3": 14.2}, "nearest_atom_to_that_site_now_A": 2.58, "Zn_to_that_A": 2.58, "over_the_lowest_form_eV": {"r²SCAN": 0.04}}, {"form": "C", "Zn": {"neighbours_A": {"Ir": [2.71, 2.71, 2.72, 2.72, 2.72, 2.72, 2.73, 2.73, 2.73, 2.73, 2.74, 2.74]}, "next_atom_beyond_those_A": 3.83, "Voronoi_volume_A3": 14.3, "from_the_nearest_Ir_site_A": 0.01, "Bader_charge_e": 0.69}, "emptiest_Ir_site_before_it_was_emptied": {"neighbours_A": {"Ir": [2.72, 2.72, 2.72, 2.72, 2.72, 2.72, 2.72, 2.72, 2.72, 2.72, 2.72, 2.72]}, "next_atom_beyond_those_A": 3.84, "Voronoi_volume_A3": 14.2}, "nearest_atom_to_that_site_now_A": 2.67, "Zn_to_that_A": 4.71, "over_the_lowest_form_eV": {"r²SCAN": 0.06}}], "lowest_form_over_the_lowest_state_of_Zn_here_eV": {"r²SCAN": 1.63, "PBEsol": 1.88, "RPBE": 1.54}, "main_hops": [{"hop": 1, "between_forms": ["B", "B"], "atoms_that_move_A": [["Zn", 2.44]], "Zn_at_the_top": {"neighbours_A": {"Ir": [2.44, 2.44, 2.44, 2.44]}, "next_atom_beyond_those_A": 2.99, "Voronoi_volume_A3": 17.7, "Bader_charge_e": 0.65}, "top_over_its_two_ends_eV": {"r²SCAN": [0.55, 0.55]}, "top_over_the_lowest_form_eV": {"r²SCAN": 0.59}}, {"hop": 2, "between_forms": ["B", "B"], "atoms_that_move_A": [["Ir", 2.71]], "Ir_at_the_top": {"neighbours_A": {"Ir": [2.46, 2.5, 2.52, 2.84, 2.84, 3.0, 3.01], "Zn": [2.46]}, "next_atom_beyond_those_A": 3.54, "Voronoi_volume_A3": 17.8, "Bader_charge_e": -0.02}, "top_over_its_two_ends_eV": {"r²SCAN": [2.43, 2.43]}, "top_over_the_lowest_form_eV": {"r²SCAN": 2.48}}], "lowest_route_in_any_direction": {"hops_in_a_repeat": 4, "repeat_A": 2.72, "highest_hop": 2, "migration_barrier_eV": {"r²SCAN": 2.48, "PBEsol": 2.56, "RPBE": 2.33}}}, {"defect": "Zn as an interstitial, or on a site beside an interstitial Ir atom", "not_calculated": "The learned potential put this defect's forms, and any routes that it found, over 1 eV above another's."}], "at_the_boundary": [{"defect": "Zn on a site", "searched": {"PET-MAD": {"starts": 23, "forms": 7}, "r²SCAN": {"forms": 2}}, "forms": [{"form": "A", "Zn": {"height_A": 0.92, "neighbours_A": {"Ir": [2.72, 2.72, 2.74, 2.74, 2.82, 2.82, 2.83, 2.83, 2.83, 2.88]}, "next_atom_beyond_those_A": 3.27, "Voronoi_volume_A3": 17.0, "from_the_nearest_Ir_site_A": 0.17, "Bader_charge_e": 0.69}, "over_the_lowest_form_eV": {"r²SCAN": 0.0}}], "lowest_form_over_the_lowest_state_of_Zn_here_eV": {"r²SCAN": 0.0, "PBEsol": 0.0, "RPBE": 0.0}}, {"defect": "Zn in place of Ir, with one Ir vacancy", "searched": {"PET-MAD": {"starts": 169, "forms": 178, "paths": 1091}, "r²SCAN": {"forms": 18, "paths": 12, "further_tops_looked_at": 21}}, "forms": [{"form": "A", "Zn": {"height_A": 0.9, "neighbours_A": {"Ir": [2.72, 2.72, 2.73, 2.75, 2.82, 2.82, 2.84, 2.85, 2.91, 2.93]}, "next_atom_beyond_those_A": 3.24, "Voronoi_volume_A3": 17.2, "from_the_nearest_Ir_site_A": 0.2, "Bader_charge_e": 0.69}, "emptiest_Ir_site_before_it_was_emptied": {"height_A": 4.19, "neighbours_A": {"Ir": [2.68, 2.7, 2.7, 2.7, 2.7, 2.7, 2.71, 2.72, 2.72, 2.73, 2.75, 2.75]}, "next_atom_beyond_those_A": 3.76, "Voronoi_volume_A3": 14.1}, "nearest_atom_to_that_site_now_A": 2.57, "Zn_to_that_A": 4.91, "over_the_lowest_form_eV": {"r²SCAN": 0.0}}, {"form": "B", "Zn": {"height_A": 0.92, "neighbours_A": {"Ir": [2.72, 2.73, 2.73, 2.74, 2.8, 2.82, 2.83, 2.86, 2.86, 2.87]}, "next_atom_beyond_those_A": 3.26, "Voronoi_volume_A3": 17.1, "from_the_nearest_Ir_site_A": 0.17, "Bader_charge_e": 0.68}, "emptiest_Ir_site_before_it_was_emptied": {"height_A": 4.19, "neighbours_A": {"Ir": [2.68, 2.7, 2.7, 2.7, 2.7, 2.7, 2.71, 2.72, 2.72, 2.73, 2.75, 2.75]}, "next_atom_beyond_those_A": 3.76, "Voronoi_volume_A3": 14.1}, "nearest_atom_to_that_site_now_A": 2.57, "Zn_to_that_A": 4.84, "over_the_lowest_form_eV": {"r²SCAN": 0.03}}, {"form": "C", "Zn": {"height_A": 0.91, "neighbours_A": {"Ir": [2.71, 2.72, 2.73, 2.75, 2.81, 2.81, 2.83, 2.84, 2.85, 2.87]}, "next_atom_beyond_those_A": 3.25, "Voronoi_volume_A3": 17.0, "from_the_nearest_Ir_site_A": 0.18, "Bader_charge_e": 0.7}, "emptiest_Ir_site_before_it_was_emptied": {"height_A": 1.09, "neighbours_A": {"Ir": [2.72, 2.72, 2.72, 2.74, 2.74, 2.74, 2.77, 2.77, 2.78, 2.78]}, "next_atom_beyond_those_A": 3.46, "Voronoi_volume_A3": 16.6}, "nearest_atom_to_that_site_now_A": 2.68, "Zn_to_that_A": 5.28, "over_the_lowest_form_eV": {"r²SCAN": 0.21}}, {"form": "D", "Zn": {"height_A": 0.99, "neighbours_A": {"Ir": [2.67, 2.74, 2.75, 2.75, 2.77, 2.77, 2.84, 2.84, 2.88]}, "next_atom_beyond_those_A": 3.27, "Voronoi_volume_A3": 17.9, "from_the_nearest_Ir_site_A": 0.14, "Bader_charge_e": 0.65}, "emptiest_Ir_site_before_it_was_emptied": {"height_A": 1.81, "neighbours_A": {"Ir": [2.5, 2.64, 2.65, 2.65, 2.67, 2.68, 2.71, 2.71, 2.74, 2.74]}, "next_atom_beyond_those_A": 3.69, "Voronoi_volume_A3": 14.9}, "nearest_atom_to_that_site_now_A": 2.33, "Zn_to_that_A": 2.67, "over_the_lowest_form_eV": {"r²SCAN": 0.27}}, {"form": "E", "Zn": {"height_A": 0.88, "neighbours_A": {"Ir": [2.71, 2.71, 2.73, 2.73, 2.77, 2.84, 2.85, 2.85, 2.85, 2.92]}, "next_atom_beyond_those_A": 3.22, "Voronoi_volume_A3": 17.2, "from_the_nearest_Ir_site_A": 0.21, "Bader_charge_e": 0.67}, "emptiest_Ir_site_before_it_was_emptied": {"height_A": 1.09, "neighbours_A": {"Ir": [2.72, 2.72, 2.72, 2.74, 2.74, 2.74, 2.77, 2.77, 2.78, 2.78]}, "next_atom_beyond_those_A": 3.46, "Voronoi_volume_A3": 16.6}, "nearest_atom_to_that_site_now_A": 2.68, "Zn_to_that_A": 3.57, "over_the_lowest_form_eV": {"r²SCAN": 0.31}}, {"form": "F", "Zn": {"height_A": 1.84, "neighbours_A": {"Ir": [2.48, 2.59, 2.6, 2.63, 2.66, 2.66, 2.72, 2.76, 2.82]}, "next_atom_beyond_those_A": 3.67, "Voronoi_volume_A3": 16.5, "from_the_nearest_Ir_site_A": 0.1, "Bader_charge_e": 0.6}, "emptiest_Ir_site_before_it_was_emptied": {"height_A": 1.09, "neighbours_A": {"Ir": [2.72, 2.72, 2.72, 2.74, 2.74, 2.74, 2.77, 2.77, 2.78, 2.78]}, "next_atom_beyond_those_A": 3.46, "Voronoi_volume_A3": 16.6}, "nearest_atom_to_that_site_now_A": 2.66, "Zn_to_that_A": 2.66, "over_the_lowest_form_eV": {"r²SCAN": 0.37}}, {"form": "G", "Zn": {"height_A": 0.52, "neighbours_A": {"Ir": [2.56, 2.6, 2.64, 2.68, 2.79, 2.81]}, "next_atom_beyond_those_A": 3.17, "Voronoi_volume_A3": 19.3, "from_the_nearest_Ir_site_A": 1.23, "Bader_charge_e": 0.65}, "emptiest_Ir_site_before_it_was_emptied": {"height_A": 0.59, "neighbours_A": {"Ir": [2.5, 2.63, 2.63, 2.64, 2.66, 2.77, 2.77, 2.78, 2.78]}, "next_atom_beyond_those_A": 3.26, "Voronoi_volume_A3": 15.4}, "nearest_atom_to_that_site_now_A": 1.65, "Zn_to_that_A": 1.65, "over_the_lowest_form_eV": {"r²SCAN": 0.46}}, {"form": "H", "Zn": {"height_A": 0.91, "neighbours_A": {"Ir": [2.68, 2.71, 2.75, 2.76, 2.78, 2.79, 2.82, 2.83, 2.86, 2.88]}, "next_atom_beyond_those_A": 3.25, "Voronoi_volume_A3": 17.0, "from_the_nearest_Ir_site_A": 0.18, "Bader_charge_e": 0.68}, "emptiest_Ir_site_before_it_was_emptied": {"height_A": 0.59, "neighbours_A": {"Ir": [2.5, 2.63, 2.63, 2.64, 2.66, 2.77, 2.77, 2.78, 2.78]}, "next_atom_beyond_those_A": 3.26, "Voronoi_volume_A3": 15.4}, "nearest_atom_to_that_site_now_A": 2.05, "Zn_to_that_A": 5.54, "host_atoms_well_off_their_sites": 1, "over_the_lowest_form_eV": {"r²SCAN": 0.89}}, {"form": "I", "Zn": {"height_A": 0.84, "neighbours_A": {"Ir": [2.65, 2.66, 2.67, 2.72, 2.74, 2.77, 2.86, 2.87, 2.89, 3.06, 3.2]}, "next_atom_beyond_those_A": 3.41, "Voronoi_volume_A3": 16.4, "from_the_nearest_Ir_site_A": 0.3, "Bader_charge_e": 0.68}, "emptiest_Ir_site_before_it_was_emptied": {"height_A": 2.32, "neighbours_A": {"Ir": [2.63, 2.63, 2.7, 2.7, 2.71, 2.71, 2.72, 2.72, 2.72, 2.75, 2.75]}, "next_atom_beyond_those_A": 3.46, "Voronoi_volume_A3": 14.8}, "nearest_atom_to_that_site_now_A": 1.74, "Zn_to_that_A": 4.1, "host_atoms_well_off_their_sites": 1, "over_the_lowest_form_eV": {"r²SCAN": 1.27}}], "lowest_form_over_the_lowest_state_of_Zn_here_eV": {"r²SCAN": 1.26, "PBEsol": 1.53, "RPBE": 1.22}, "main_hops": [{"hop": 1, "between_forms": ["D", "F"], "atoms_that_move_A": [["Zn", 2.6]], "Zn_at_the_top": {"height_A": 1.44, "neighbours_A": {"Ir": [2.36, 2.42, 2.6, 2.71, 2.81, 2.93]}, "next_atom_beyond_those_A": 3.07, "Voronoi_volume_A3": 18.7, "Bader_charge_e": 0.62}, "top_over_its_two_ends_eV": {"r²SCAN": [0.55, 0.44]}, "top_over_the_lowest_form_eV": {"r²SCAN": 0.81}}, {"hop": 2, "between_forms": ["C", "G"], "atoms_that_move_A": [["Ir", 2.81], ["Zn", 1.17]], "Zn_at_the_top": {"height_A": 0.9, "neighbours_A": {"Ir": [2.73, 2.74, 2.78, 2.79, 2.8, 2.81, 2.86, 2.89, 2.92]}, "next_atom_beyond_those_A": 3.26, "Voronoi_volume_A3": 18.2, "Bader_charge_e": 0.71}, "top_over_its_two_ends_eV": {"r²SCAN": [1.08, 0.83]}, "top_over_the_lowest_form_eV": {"r²SCAN": 1.29}}, {"hop": 3, "between_forms": ["I", "one that isn't listed"], "atoms_that_move_A": [["Ir", 1.35]], "Ir_at_the_top": {"height_A": 1.61, "neighbours_A": {"Ir": [2.48, 2.52, 2.55, 2.72, 2.85, 3.01, 3.1, 3.11], "Zn": [2.68]}, "next_atom_beyond_those_A": 3.31, "Voronoi_volume_A3": 17.6, "Bader_charge_e": -0.05}, "top_over_the_lowest_form_eV": {"r²SCAN": 1.39}}, {"hop": 4, "between_forms": ["one that isn't listed", "F"], "atoms_that_move_A": [["Ir", 1.99], ["Ir", 0.96]], "Ir_at_the_top": {"height_A": 0.57, "neighbours_A": {"Ir": [2.48, 2.56, 2.56, 2.69, 2.72, 2.81]}, "next_atom_beyond_those_A": 3.11, "Voronoi_volume_A3": 19.0, "Bader_charge_e": 0.01}, "top_over_the_lowest_form_eV": {"r²SCAN": 1.42}}, {"hop": 5, "between_forms": ["D", "I"], "atoms_that_move_A": [["Ir", 1.72]], "Ir_at_the_top": {"height_A": 1.73, "neighbours_A": {"Ir": [2.45, 2.52, 2.57, 2.71, 2.73, 2.76], "Zn": [2.9]}, "next_atom_beyond_those_A": 3.13, "Voronoi_volume_A3": 17.3, "Bader_charge_e": 0.01}, "top_over_its_two_ends_eV": {"r²SCAN": [1.17, 0.17]}, "top_over_the_lowest_form_eV": {"r²SCAN": 1.44}}, {"hop": 6, "between_forms": ["one that isn't listed", "one that isn't listed"], "atoms_that_move_A": [["Ir", 2.77]], "Ir_at_the_top": {"height_A": 0.56, "neighbours_A": {"Ir": [2.46, 2.53, 2.57, 2.69, 2.84], "Zn": [2.66]}, "next_atom_beyond_those_A": 3.14, "Voronoi_volume_A3": 18.9, "Bader_charge_e": -0.06}, "top_over_the_lowest_form_eV": {"r²SCAN": 1.45}}, {"hop": 7, "between_forms": ["one that isn't listed", "one that isn't listed"], "atoms_that_move_A": [["Ir", 2.79]], "Ir_at_the_top": {"height_A": 0.14, "neighbours_A": {"Ir": [2.4, 2.55, 2.57, 2.68, 2.87], "Zn": [2.74]}, "next_atom_beyond_those_A": 3.28, "Voronoi_volume_A3": 19.1, "Bader_charge_e": -0.05}, "top_over_the_lowest_form_eV": {"r²SCAN": 1.48}}, {"hop": 8, "between_forms": ["E", "H"], "atoms_that_move_A": [["Ir", 2.05]], "Ir_at_the_top": {"height_A": 0.55, "neighbours_A": {"Ir": [2.48, 2.54, 2.58, 2.7, 2.7, 2.9, 3.07]}, "next_atom_beyond_those_A": 3.32, "Voronoi_volume_A3": 19.2, "Bader_charge_e": 0.02}, "top_over_its_two_ends_eV": {"r²SCAN": [1.21, 0.63]}, "top_over_the_lowest_form_eV": {"r²SCAN": 1.52}}], "lowest_route_along_[001]": {"hops_in_a_repeat": 8, "repeat_A": {"[001]": 3.85, "[1-30]": 0.0}, "highest_hop": 5, "migration_barrier_eV": {"r²SCAN": 1.44, "PBEsol": 1.39, "RPBE": 1.31}}, "lowest_route_along_[1-30]": {"hops_in_a_repeat": 18, "repeat_A": {"[001]": 0.0, "[1-30]": 6.08}, "highest_hop": 8, "migration_barrier_eV": {"r²SCAN": 1.52, "PBEsol": 1.51, "RPBE": 1.33}}}, {"defect": "Zn as an interstitial, or on a site beside an interstitial Ir atom", "searched": {"PET-MAD": {"starts": 142, "forms": 68, "paths": 1617}, "r²SCAN": {"forms": 14, "paths": 17, "further_tops_looked_at": 5}}, "forms": [{"form": "A", "Zn": {"height_A": 0.82, "neighbours_A": {"Ir": [2.39, 2.39, 2.48, 2.52, 2.53, 2.53, 2.59, 2.75]}, "next_atom_beyond_those_A": 3.19, "Voronoi_volume_A3": 13.7, "from_the_nearest_Ir_site_A": 1.61, "Bader_charge_e": 0.55}, "host_atoms_well_off_their_sites": 1, "over_the_lowest_form_eV": {"r²SCAN": 0.0}}, {"form": "B", "Zn": {"height_A": 1.28, "neighbours_A": {"Ir": [2.46, 2.48, 2.54, 2.56, 2.63, 2.64, 2.89, 2.92, 2.98, 3.2]}, "next_atom_beyond_those_A": 3.57, "Voronoi_volume_A3": 15.4, "from_the_nearest_Ir_site_A": 1.47, "Bader_charge_e": 0.59}, "host_atoms_well_off_their_sites": 3, "over_the_lowest_form_eV": {"r²SCAN": 0.5}}, {"form": "C", "Zn": {"height_A": 0.09, "neighbours_A": {"Ir": [2.5, 2.51, 2.54, 2.7, 2.74, 2.76, 2.78, 2.8, 2.82, 2.95]}, "next_atom_beyond_those_A": 3.29, "Voronoi_volume_A3": 15.3, "from_the_nearest_Ir_site_A": 1.18, "Bader_charge_e": 0.64}, "Ir_atom_farthest_off_a_site": {"height_A": 1.16, "neighbours_A": {"Ir": [2.47, 2.55, 2.57, 2.65, 2.65, 2.73, 2.83, 2.96, 3.1], "Zn": [2.51]}, "next_atom_beyond_those_A": 3.46, "Voronoi_volume_A3": 14.9, "from_the_nearest_Ir_site_A": 1.53}, "Zn_to_that_A": 2.51, "host_atoms_well_off_their_sites": 3, "over_the_lowest_form_eV": {"r²SCAN": 0.89}}, {"form": "D", "Zn": {"height_A": 1.75, "neighbours_A": {"Ir": [2.44, 2.48, 2.54, 2.55, 2.55, 2.64, 2.72, 2.76, 2.88, 3.1]}, "next_atom_beyond_those_A": 3.45, "Voronoi_volume_A3": 14.3, "from_the_nearest_Ir_site_A": 0.4, "Bader_charge_e": 0.62}, "Ir_atom_farthest_off_a_site": {"height_A": 0.24, "neighbours_A": {"Ir": [2.44, 2.53, 2.54, 2.58, 2.58, 2.63, 2.71, 2.86, 2.86, 2.88]}, "next_atom_beyond_those_A": 3.46, "Voronoi_volume_A3": 14.4, "from_the_nearest_Ir_site_A": 1.64}, "Zn_to_that_A": 4.21, "host_atoms_well_off_their_sites": 3, "over_the_lowest_form_eV": {"r²SCAN": 0.92}}, {"form": "E", "Zn": {"height_A": 0.89, "neighbours_A": {"Ir": [2.74, 2.74, 2.75, 2.79, 2.81, 2.82, 2.86, 2.87, 2.92, 2.98]}, "next_atom_beyond_those_A": 3.28, "Voronoi_volume_A3": 17.5, "from_the_nearest_Ir_site_A": 0.23, "Bader_charge_e": 0.71}, "Ir_atom_farthest_off_a_site": {"height_A": 1.23, "neighbours_A": {"Ir": [2.48, 2.53, 2.56, 2.56, 2.64, 2.67, 2.77, 2.86, 2.87]}, "next_atom_beyond_those_A": 3.2, "Voronoi_volume_A3": 15.2, "from_the_nearest_Ir_site_A": 1.48}, "Zn_to_that_A": 4.53, "host_atoms_well_off_their_sites": 4, "over_the_lowest_form_eV": {"r²SCAN": 0.95}}, {"form": "F", "Zn": {"height_A": 1.02, "neighbours_A": {"Ir": [2.64, 2.68, 2.73, 2.75, 2.79, 2.8, 2.8, 2.81, 2.81, 2.86]}, "next_atom_beyond_those_A": 3.42, "Voronoi_volume_A3": 16.7, "from_the_nearest_Ir_site_A": 0.08, "Bader_charge_e": 0.65}, "Ir_atom_farthest_off_a_site": {"height_A": 0.68, "neighbours_A": {"Ir": [2.39, 2.45, 2.46, 2.54, 2.6, 2.61, 2.63]}, "next_atom_beyond_those_A": 2.94, "Voronoi_volume_A3": 13.9, "from_the_nearest_Ir_site_A": 1.92}, "Zn_to_that_A": 4.38, "host_atoms_well_off_their_sites": 2, "over_the_lowest_form_eV": {"r²SCAN": 1.01}}, {"form": "G", "Zn": {"height_A": 1.87, "neighbours_A": {"Ir": [2.49, 2.54, 2.61, 2.64, 2.64, 2.67, 2.76, 2.76, 2.78, 2.79]}, "next_atom_beyond_those_A": 3.7, "Voronoi_volume_A3": 14.8, "from_the_nearest_Ir_site_A": 0.13, "Bader_charge_e": 0.62}, "Ir_atom_farthest_off_a_site": {"height_A": 0.3, "neighbours_A": {"Ir": [2.4, 2.53, 2.54, 2.56, 2.56, 2.63, 2.68, 2.88, 2.92, 2.92]}, "next_atom_beyond_those_A": 3.38, "Voronoi_volume_A3": 14.2, "from_the_nearest_Ir_site_A": 1.73}, "Zn_to_that_A": 6.01, "host_atoms_well_off_their_sites": 3, "over_the_lowest_form_eV": {"r²SCAN": 1.06}}], "lowest_form_over_the_lowest_state_of_Zn_here_eV": {"r²SCAN": 0.8, "PBEsol": 0.81, "RPBE": 0.87}, "main_hops": [{"hop": 1, "between_forms": ["B", "D"], "atoms_that_move_A": [["Ir", 1.34], ["Ir", 1.3], ["Zn", 1.19]], "Zn_at_the_top": {"height_A": 1.73, "neighbours_A": {"Ir": [2.44, 2.47, 2.54, 2.55, 2.55, 2.63, 2.73, 2.78, 2.92]}, "next_atom_beyond_those_A": 3.12, "Voronoi_volume_A3": 14.4, "Bader_charge_e": 0.62}, "top_over_its_two_ends_eV": {"r²SCAN": [0.65, 0.23]}, "top_over_the_lowest_form_eV": {"r²SCAN": 1.15}}, {"hop": 2, "between_forms": ["C", "A"], "atoms_that_move_A": [["Ir", 1.57], ["Ir", 1.44], ["Ir", 1.42], ["Ir", 1.37], ["Zn", 1.23]], "Zn_at_the_top": {"height_A": 0.08, "neighbours_A": {"Ir": [2.49, 2.52, 2.52, 2.69, 2.76, 2.77, 2.78, 2.79, 2.8, 2.94]}, "next_atom_beyond_those_A": 3.38, "Voronoi_volume_A3": 15.4, "Bader_charge_e": 0.64}, "top_over_its_two_ends_eV": {"r²SCAN": [0.39, 1.28]}, "top_over_the_lowest_form_eV": {"r²SCAN": 1.28}}, {"hop": 3, "between_forms": ["one that isn't listed", "one that isn't listed"], "atoms_that_move_A": [["Ir", 1.29], ["Ir", 1.27], ["Ir", 0.84]], "Ir_at_the_top": {"height_A": 0.52, "neighbours_A": {"Ir": [2.57, 2.62, 2.7, 2.72, 2.72, 2.76, 3.03, 3.05, 3.06, 3.09, 3.15, 3.17, 3.18]}, "next_atom_beyond_those_A": 3.52, "Voronoi_volume_A3": 16.6, "Bader_charge_e": 0.05}, "top_over_the_lowest_form_eV": {"r²SCAN": 1.29}}, {"hop": 4, "between_forms": ["G", "D"], "atoms_that_move_A": [["Ir", 1.53], ["Ir", 1.28], ["Ir", 1.15]], "Ir_at_the_top": {"height_A": 1.14, "neighbours_A": {"Ir": [2.4, 2.46, 2.46, 2.54, 2.66, 2.66, 2.9, 2.94, 2.95, 2.95]}, "next_atom_beyond_those_A": 3.56, "Voronoi_volume_A3": 14.6, "Bader_charge_e": -0.01}, "top_over_its_two_ends_eV": {"r²SCAN": [0.27, 0.4]}, "top_over_the_lowest_form_eV": {"r²SCAN": 1.32}}, {"hop": 5, "between_forms": ["E", "F"], "atoms_that_move_A": [["Ir", 1.48], ["Ir", 1.41], ["Ir", 1.39], ["Ir", 1.34], ["Ir", 0.82]], "Ir_at_the_top": {"height_A": 1.8, "neighbours_A": {"Ir": [2.46, 2.55, 2.57, 2.57, 2.6, 2.64, 2.7, 2.72, 2.83, 2.94]}, "next_atom_beyond_those_A": 3.54, "Voronoi_volume_A3": 14.4, "Bader_charge_e": 0.01}, "top_over_its_two_ends_eV": {"r²SCAN": [0.54, 0.49]}, "top_over_the_lowest_form_eV": {"r²SCAN": 1.49}}], "lowest_route_along_[001]": {"hops_in_a_repeat": 10, "repeat_A": {"[001]": 3.84, "[1-30]": 0.0}, "highest_hop": 4, "migration_barrier_eV": {"r²SCAN": 1.32, "PBEsol": 1.35, "RPBE": 1.14}}, "lowest_route_along_[1-30]": {"hops_in_a_repeat": 12, "repeat_A": {"[001]": 0.0, "[1-30]": 6.08}, "highest_hop": 5, "migration_barrier_eV": {"r²SCAN": 1.49, "PBEsol": 1.51, "RPBE": 1.22}}}], "result": {"in the perfect crystal": {"carried_in_r²SCAN_by": "Zn in place of Ir, with one Ir vacancy", "activation_energy_eV": {"r²SCAN": 4.11, "PBEsol": 4.43, "RPBE": 3.88}}, "along [001]": {"carried_in_r²SCAN_by": "Zn as an interstitial, or on a site beside an interstitial Ir atom", "activation_energy_eV": {"r²SCAN": 2.13, "PBEsol": 2.15, "RPBE": 2.01}}, "along [1-30]": {"carried_in_r²SCAN_by": "Zn as an interstitial, or on a site beside an interstitial Ir atom", "activation_energy_eV": {"r²SCAN": 2.3, "PBEsol": 2.31, "RPBE": 2.09}}, "segregation_energy_eV_negative_if_bound": {"r²SCAN": -0.31, "PBEsol": -0.36, "RPBE": -0.38}, "easiest_top_over_the_lowest_state_in_the_perfect_crystal_eV": {"r²SCAN": 1.82, "PBEsol": 1.8, "RPBE": 1.63}, "easiest_direction_less_the_perfect_crystal_eV": {"r²SCAN": -1.98, "PBEsol": -2.28, "RPBE": -1.87}, "agreement": "The methods agree on the sign. In r²SCAN, PBEsol and RPBE the activation energy is lower along the boundary. They span 0.41 eV, or 18% of the largest.", "with_the_segregation_energy_counted": {"about": "That difference plus the segregation energy is the change in the activation energy of the flux of Zn, while it's dilute and in equilibrium with the perfect crystal. A strongly bound one soon fills its sites, and then gains less.", "easiest_direction_less_the_perfect_crystal_eV": {"r²SCAN": -2.29, "PBEsol": -2.64, "RPBE": -2.24}, "agreement": "The methods agree on the sign. In r²SCAN, PBEsol and RPBE that flux has a lower activation energy along the boundary. They span 0.40 eV, or 15% of the largest."}, "log10_rates": {"about": "The common logarithm of (kT/h) exp(−E/kT), per second, with that activation energy as E. The prefactor is assumed, and entropies and correlation are left out, so it may be off by a few powers of ten.", "at_100_C": {"easiest direction": {"r²SCAN": -15.9, "PBEsol": -16.1, "RPBE": -14.3, "spread": 1.8}, "perfect crystal": {"r²SCAN": -42.6, "PBEsol": -46.9, "RPBE": -39.5, "spread": 7.4}}, "at_400_C": {"easiest direction": {"r²SCAN": -2.8, "PBEsol": -2.9, "RPBE": -1.9, "spread": 1.0}, "perfect crystal": {"r²SCAN": -17.6, "PBEsol": -20.0, "RPBE": -15.9, "spread": 4.1}}}}, "structures": {"of": "Zn as an interstitial, or on a site beside an interstitial Ir atom, at the boundary, relaxed in r²SCAN", "cell_A": [[7.69, 6.0794, 0.0], [-7.69, 6.0794, 0.0], [0.0, 0.0, 27.5599]], "boundary_at_z_A": 13.78, "symbols": "Ir Ir Ir Ir Ir Ir Ir Ir Ir Ir Ir Ir Ir Ir Ir Ir Ir Ir Ir Ir Ir Ir Ir Ir Ir Ir Ir Ir Ir Ir Ir Ir Ir Ir Ir Ir Ir Ir Ir Ir Ir Ir Ir Ir Ir Ir Ir Ir Ir Ir Ir Ir Ir Ir Ir Ir Ir Ir Ir Ir Ir Ir Ir Ir Ir Ir Ir Ir Ir Ir Ir Ir Ir Ir Ir Ir Ir Ir Ir Ir Ir Ir Ir Ir Ir Ir Ir Ir Ir Ir Ir Ir Ir Ir Ir Ir Ir Ir Ir Ir Ir Ir Ir Ir Ir Ir Ir Ir Ir Ir Ir Ir Ir Ir Ir Ir Ir Ir Ir Ir Ir Ir Ir Ir Ir Ir Ir Ir Ir Ir Ir Ir Ir Ir Ir Ir Ir Ir Ir Ir Ir Ir Ir Ir Ir Ir Ir Ir Ir Ir Ir Ir Ir Ir Ir Ir Ir Ir Ir Ir Ir Ir Ir Ir Ir Ir Ir Ir Ir Ir Ir Ir Ir Ir Ir Ir Zn", "lowest_form_A": [[-0.96, 8.61, 0.59], [-2.88, 6.67, 1.09], [-0.96, 10.94, 1.81], [-0.96, 7.9, 25.75], [-2.88, 9.71, 26.47], [-0.96, 11.64, 26.97], [2.88, 2.53, 0.59], [0.96, 0.59, 1.09], [2.88, 4.87, 1.81], [2.88, 1.83, 25.75], [0.96, 3.63, 26.47], [2.88, 5.57, 26.97], [2.88, 8.61, 0.59], [0.96, 6.67, 1.09], [2.88, 10.94, 1.81], [2.88, 7.9, 25.75], [0.96, 9.71, 26.47], [2.88, 11.64, 26.97], [6.73, 8.61, 0.59], [4.81, 6.67, 1.09], [6.73, 10.94, 1.81], [6.73, 7.9, 25.75], [4.81, 9.71, 26.47], [6.73, 11.64, 26.97], [-2.88, 9.1, 2.31], [-0.96, 7.3, 2.91], [-2.89, 11.52, 3.53], [-0.96, 9.71, 4.18], [-2.88, 7.9, 4.74], [-0.96, 12.14, 5.35], [-2.89, 10.33, 5.96], [-0.96, 8.48, 6.6], [-2.88, 6.69, 7.16], [-0.96, 10.93, 7.76], [-2.88, 9.11, 8.42], [-0.96, 7.29, 9.05], [-2.88, 11.53, 9.56], [-0.96, 9.74, 10.24], [-0.97, 6.11, 11.47], [-3.11, 10.33, 11.92], [-0.96, 7.81, 13.86], [-3.02, 6.45, 13.19], [-3.0, 9.66, 14.39], [-0.96, 11.67, 14.95], [-2.9, 7.31, 15.57], [-0.96, 9.18, 16.12], [-2.88, 10.94, 16.74], [-0.96, 6.71, 17.34], [-2.88, 8.52, 17.98], [-0.96, 10.33, 18.58], [-2.88, 6.09, 19.15], [-0.96, 7.9, 19.77], [-2.89, 9.74, 20.4], [-0.96, 11.54, 20.99], [-2.88, 7.3, 21.59], [-0.96, 9.11, 22.21], [-2.88, 10.95, 22.82], [-0.96, 6.68, 23.38], [-2.88, 8.49, 24.03], [-0.96, 10.34, 24.65], [-2.88, 12.14, 25.25], [0.96, 3.02, 2.31], [2.89, 1.22, 2.9], [0.96, 5.45, 3.53], [2.88, 3.63, 4.17], [0.96, 1.82, 4.74], [2.88, 6.07, 5.34], [0.96, 4.25, 5.96], [2.89, 2.41, 6.58], [0.98, 0.62, 7.16], [2.87, 4.84, 7.78], [0.94, 3.02, 8.37], [2.89, 1.2, 8.99], [0.94, 5.47, 9.58], [2.84, 3.63, 10.17], [0.95, 1.78, 10.83], [2.89, 0.01, 11.39], [0.95, 4.2, 11.94], [2.87, 2.4, 12.66], [0.98, 0.49, 13.19], [0.96, 3.54, 14.37], [2.87, 5.5, 14.94], [0.96, 1.22, 15.61], [2.86, 3.05, 16.15], [0.95, 4.85, 16.72], [2.88, 0.63, 17.34], [0.95, 2.44, 17.99], [2.88, 4.26, 18.56], [0.95, 0.0, 19.18], [2.88, 1.82, 19.77], [0.96, 3.66, 20.4], [2.88, 5.46, 20.97], [0.96, 1.22, 21.6], [2.88, 3.04, 22.22], [0.96, 4.87, 22.82], [2.88, 0.6, 23.38], [0.96, 2.41, 24.03], [2.88, 4.26, 24.66], [0.96, 6.06, 25.25], [0.96, 9.1, 2.31], [2.88, 7.3, 2.9], [0.96, 11.52, 3.53], [2.88, 9.71, 4.17], [0.96, 7.9, 4.75], [2.89, 12.14, 5.34], [0.96, 10.33, 5.96], [2.87, 8.49, 6.58], [0.96, 6.69, 7.16], [2.89, 10.92, 7.78], [0.95, 9.11, 8.42], [2.87, 7.28, 8.99], [0.95, 11.53, 9.56], [2.92, 9.71, 10.16], [0.95, 7.88, 10.86], [2.87, 6.09, 11.39], [1.18, 10.33, 11.92], [2.89, 8.48, 12.66], [1.09, 6.44, 13.19], [1.07, 9.66, 14.39], [2.89, 11.58, 14.93], [0.97, 7.31, 15.57], [2.9, 9.13, 16.15], [0.96, 10.94, 16.74], [2.88, 6.7, 17.34], [0.96, 8.52, 17.98], [2.89, 10.34, 18.56], [0.96, 6.09, 19.15], [2.88, 7.9, 19.77], [0.96, 9.74, 20.4], [2.88, 11.54, 20.97], [0.96, 7.3, 21.59], [2.88, 9.12, 22.22], [0.96, 10.95, 22.82], [2.88, 6.68, 23.38], [0.96, 8.49, 24.03], [2.88, 10.34, 24.66], [0.96, 12.14, 25.25], [4.81, 9.1, 2.31], [6.73, 7.3, 2.91], [4.81, 11.53, 3.53], [6.73, 9.71, 4.17], [4.8, 7.9, 4.74], [6.73, 12.15, 5.35], [4.81, 10.33, 5.96], [6.73, 8.48, 6.56], [4.79, 6.7, 7.16], [6.73, 10.93, 7.78], [4.82, 9.1, 8.38], [6.72, 7.28, 8.98], [4.82, 11.55, 9.58], [6.73, 9.71, 10.21], [4.81, 7.86, 10.83], [6.72, 6.11, 11.4], [4.8, 10.28, 11.94], [6.72, 8.51, 12.67], [4.79, 6.57, 13.19], [4.8, 9.62, 14.37], [6.72, 11.48, 14.89], [4.8, 7.29, 15.61], [6.72, 9.12, 16.12], [4.81, 10.93, 16.72], [6.72, 6.7, 17.38], [4.81, 8.52, 17.99], [6.73, 10.33, 18.55], [4.81, 6.08, 19.18], [6.73, 7.91, 19.79], [4.8, 9.74, 20.4], [6.73, 11.54, 20.97], [4.8, 7.3, 21.6], [6.73, 9.12, 22.22], [4.81, 10.94, 22.82], [6.73, 6.68, 23.39], [4.81, 8.49, 24.03], [6.73, 10.34, 24.65], [4.81, 12.14, 25.25], [-2.88, 7.88, 10.86], [-0.97, 10.12, 12.96]], "top_of_the_easiest_route_A": [[-0.96, 8.61, 0.59], [-2.88, 6.67, 1.09], [-0.96, 10.94, 1.81], [-0.96, 7.9, 25.75], [-2.88, 9.71, 26.47], [-0.96, 11.64, 26.97], [2.88, 2.53, 0.59], [0.96, 0.59, 1.09], [2.88, 4.87, 1.81], [2.88, 1.83, 25.75], [0.96, 3.63, 26.47], [2.88, 5.57, 26.97], [2.88, 8.61, 0.59], [0.96, 6.67, 1.09], [2.88, 10.94, 1.81], [2.88, 7.9, 25.75], [0.96, 9.71, 26.47], [2.88, 11.64, 26.97], [6.73, 8.61, 0.59], [4.81, 6.67, 1.09], [6.73, 10.94, 1.81], [6.73, 7.9, 25.75], [4.81, 9.71, 26.47], [6.73, 11.64, 26.97], [-2.88, 9.11, 2.31], [-0.96, 7.31, 2.9], [-2.89, 11.54, 3.53], [-0.96, 9.73, 4.18], [-2.88, 7.93, 4.74], [-0.96, 12.17, 5.36], [-2.88, 10.36, 5.97], [-0.96, 8.52, 6.58], [-2.9, 6.74, 7.16], [-0.96, 10.97, 7.8], [-2.87, 9.16, 8.4], [-0.97, 7.33, 9.0], [-2.86, 11.61, 9.61], [-0.97, 9.77, 10.24], [-2.87, 7.93, 10.82], [-0.98, 6.14, 11.47], [-2.9, 10.34, 12.0], [-0.97, 8.55, 12.69], [-2.92, 6.7, 13.22], [-2.99, 9.36, 14.39], [-1.02, 11.04, 14.32], [-0.96, 1.49, 14.02], [-0.94, 9.06, 16.12], [-2.84, 10.84, 16.63], [-0.95, 6.61, 17.35], [-2.87, 8.46, 17.99], [-0.96, 10.28, 18.53], [-2.87, 6.03, 19.16], [-0.96, 7.85, 19.78], [-2.88, 9.7, 20.4], [-0.95, 11.49, 20.96], [-2.88, 7.26, 21.6], [-0.96, 9.09, 22.21], [-2.88, 10.92, 22.8], [-0.96, 6.66, 23.39], [-2.88, 8.48, 24.03], [-0.96, 10.33, 24.65], [-2.88, 12.13, 25.25], [0.96, 3.02, 2.31], [2.88, 1.23, 2.91], [0.96, 5.46, 3.53], [2.88, 3.66, 4.18], [0.96, 1.84, 4.75], [2.89, 6.1, 5.35], [0.96, 4.29, 5.97], [2.87, 2.46, 6.59], [0.96, 0.65, 7.17], [2.9, 4.9, 7.79], [0.95, 3.08, 8.41], [2.86, 1.27, 8.99], [0.95, 5.52, 9.56], [2.92, 3.7, 10.21], [0.87, 1.91, 10.92], [2.88, 0.12, 11.37], [1.21, 4.38, 11.98], [2.87, 2.46, 12.64], [1.18, 0.41, 13.21], [1.03, 3.53, 14.4], [2.87, 5.4, 14.92], [1.04, 1.14, 15.63], [2.86, 2.98, 16.18], [0.93, 4.78, 16.74], [2.88, 0.54, 17.36], [0.96, 2.38, 18.01], [2.9, 4.2, 18.56], [0.95, -0.05, 19.16], [2.89, 1.77, 19.77], [0.97, 3.62, 20.4], [2.88, 5.42, 20.97], [0.96, 1.18, 21.6], [2.89, 3.01, 22.22], [0.96, 4.84, 22.82], [2.88, 0.58, 23.38], [0.96, 2.39, 24.02], [2.88, 4.25, 24.66], [0.96, 6.05, 25.25], [0.96, 9.11, 2.31], [2.88, 7.31, 2.91], [0.96, 11.54, 3.53], [2.88, 9.74, 4.18], [0.96, 7.93, 4.74], [2.88, 12.18, 5.35], [0.96, 10.36, 5.97], [2.89, 8.54, 6.59], [0.97, 6.74, 7.16], [2.86, 10.98, 7.79], [0.94, 9.16, 8.39], [2.9, 7.35, 8.99], [0.93, 11.62, 9.61], [2.85, 9.78, 10.2], [0.94, 7.92, 10.82], [2.88, 6.19, 11.37], [0.96, 10.33, 11.96], [2.88, 8.54, 12.63], [0.99, 6.67, 13.19], [1.06, 9.46, 14.37], [2.88, 11.44, 14.92], [0.95, 7.18, 15.63], [2.88, 9.04, 16.17], [0.94, 10.88, 16.67], [2.87, 6.62, 17.37], [0.94, 8.46, 17.98], [2.87, 10.29, 18.56], [0.95, 6.02, 19.19], [2.88, 7.85, 19.78], [0.96, 9.69, 20.39], [2.88, 11.5, 20.98], [0.96, 7.27, 21.6], [2.88, 9.09, 22.22], [0.96, 10.92, 22.81], [2.88, 6.66, 23.39], [0.96, 8.47, 24.03], [2.88, 10.33, 24.66], [0.96, 12.13, 25.25], [4.81, 9.1, 2.31], [6.73, 7.31, 2.91], [4.8, 11.54, 3.53], [6.73, 9.73, 4.18], [4.81, 7.92, 4.75], [6.73, 12.18, 5.34], [4.8, 10.37, 5.96], [6.72, 8.52, 6.59], [4.8, 6.73, 7.17], [6.72, 10.99, 7.74], [4.81, 9.17, 8.4], [6.72, 7.33, 9.04], [4.81, 11.6, 9.56], [6.73, 9.8, 10.11], [4.88, 7.99, 10.91], [6.72, 6.13, 11.55], [4.54, 10.47, 12.0], [6.72, 9.53, 12.64], [4.58, 6.52, 13.21], [4.74, 9.61, 14.41], [6.75, 11.45, 14.8], [4.74, 7.22, 15.63], [6.72, 9.08, 16.17], [4.82, 10.85, 16.76], [6.73, 6.65, 17.36], [4.81, 8.46, 18.01], [6.72, 10.27, 18.59], [4.81, 6.04, 19.14], [6.73, 7.85, 19.8], [4.79, 9.71, 20.4], [6.73, 11.51, 21.0], [4.8, 7.26, 21.6], [6.73, 9.08, 22.2], [4.81, 10.92, 22.82], [6.73, 6.65, 23.38], [4.8, 8.47, 24.02], [6.73, 10.33, 24.65], [4.81, 12.13, 25.25], [-2.86, 7.16, 15.66]]}, "run_times": ["search for forms and paths on the learned potential PET-MAD, 32 runs (107 to 177 atoms): 1 to 2,168 s each on 8 vCPUs (AMD EPYC, AMD EPYC 9755, Intel Xeon).", "search for forms and paths on the learned potential PET-MAD, 3 runs (175 to 177 atoms): 53 to 11,240 s each on 16 vCPUs (AMD EPYC, AMD EPYC 9755, Intel Xeon).", "force constants on the learned potential PET-MAD, from which DFT's optimiser starts, 28 runs (175 to 177 atoms): 50 to 301 s each on 8 vCPUs (AMD EPYC, AMD EPYC 9755, Intel Xeon).", "r²SCAN relaxations of forms, paths and saddles in the DFT code, 38 runs (175 to 177 atoms): 13 to 279 s each on one H100.", "r²SCAN single point, with a search for lower electronic states, in the DFT code, 36 runs (107 to 177 atoms): 41 to 84 s each on one H100.", "PBEsol stresses of the perfect crystal, for its lattice, in the DFT code (1 atoms): 5 s on 16 vCPUs (AMD EPYC).", "PBEsol single point, with a search for lower electronic states, in the DFT code, 11 runs (175 to 177 atoms): 27 to 39 s each on one H100.", "RPBE stresses of the perfect crystal, for its lattice, in the DFT code (1 atoms): 5 s on 16 vCPUs (AMD EPYC).", "RPBE single point, with a search for lower electronic states, in the DFT code, 11 runs (175 to 177 atoms): 27 to 47 s each on one H100.", "r²SCAN single point, with a search for lower electronic states, in the DFT code, 2 runs (108 to 176 atoms): 49 to 62 s each on one H200.", "PBEsol single point, with a search for lower electronic states, in the DFT code (176 atoms): 26 s on one H200.", "RPBE single point, with a search for lower electronic states, in the DFT code (176 atoms): 26 s on one H200.", "r²SCAN relaxations of forms, paths and saddles in the DFT code, 6 runs (107 to 108 atoms): 356 to 1,026 s each on 8 vCPUs (AMD EPYC 9755, Intel Xeon).", "PBEsol single point, with a search for lower electronic states, in the DFT code, 5 runs (107 to 108 atoms): 145 to 291 s each on 8 vCPUs (AMD EPYC, Intel Xeon).", "RPBE single point, with a search for lower electronic states, in the DFT code, 5 runs (107 to 108 atoms): 153 to 405 s each on 8 vCPUs (AMD EPYC, AMD EPYC 9755, Intel Xeon)."]}